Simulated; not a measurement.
{"formula": "Tl2CuNbS4", "space_group": "Fddd", "property": "Bader charges", "method": {"name": "r²SCAN+rVV10, with Bader's analysis of the density", "program": "our DFT code", "known_error": "In our tests on over 100 crystals, our DFT code's and VASP's mean charges of an element differed by 0.01 e in the median, and by about 0.3 e at most, in perchlorates, where our DFT code's match a calculation with all the electrons."}, "notes": ["A Bader charge is not an oxidation state: in a salt it's usually smaller, and in an alloy it also counts how the atoms share the space.", "Our own script averages the atoms' charges, and gives any maximum of the density on a bond between two like atoms of a non-metal or metalloid to those atoms.", "The values leave out spin–orbit coupling.", "The remaining notes are on the crystal's structure and ground state.", "r²SCAN+rVV10 puts Cu's and Ag's filled d levels too high, so such a compound's gap is typically 0.6 to 1.1 eV too narrow, and can close."], "structure": {"origin_choice": 2, "cell": {"a": 5.549, "b": 12.903, "c": 22.633}, "sites": [["Tl", "16g", 0.125, 0.125, 0.447], ["Cu", "8a", 0.125, 0.125, 0.125], ["Nb", "8b", 0.125, 0.125, 0.625], ["S", "32h", 0.1191, 0.274, 0.9324]], "relaxed_in": "r²SCAN+rVV10", "starting_structure": "a calculated one, made by putting other elements into a structure from the Materials Project or the Crystallography Open Database and relaxing it with the learned potential PET-OMat"}, "values": {"mean_charges_e": {"Tl": 0.66, "Cu": 0.47, "Nb": 1.83, "S": -0.91}, "mean_basin_volumes_Å3": {"Tl": 30.6, "Cu": 13.4, "Nb": 13.5, "S": 28.6}}, "ground_state": {"method": "r²SCAN+rVV10", "program": "our DFT code", "energy_above_hull_meV_per_atom": 7, "magnetic_order": "none"}, "run_times": {"this_property": ["Our DFT code, r²SCAN+rVV10 single point with Bader charges (16 atoms, 160 k-points): 28 s on 16 vCPUs (Intel Xeon)."]}}